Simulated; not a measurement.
{"formula": "Na2Y2SnS6", "space_group": "C2/m", "property": "band gap", "method": {"name": "HSE06, without phonons or spin–orbit coupling, but for the values that name the coupling", "program": "dft", "known_error": "In our tests on 150 semiconductors to which it gave 1 to 4 eV, HSE06 missed the measured gap by 0.3 eV on average, and was up to about 1 eV too narrow in ionic ones."}, "notes": ["HSE06's band edges were sought on its k-mesh, at points where the ground state's bands lie at or near their edges, and where its own levels pointed to a narrower gap. So a place that symmetry doesn't fix is usually taken from those bands, and is only rough.", "The change that spin–orbit coupling makes to the gap is from HSE06 made self-consistent with it.", "Coordinates of k are in the reciprocal axes of the conventional cell."], "structure": {"cell": {"a": 6.766, "b": 11.671, "c": 7.067, "beta": 107.92}, "sites": [["Na", "4g", 0, 0.167, 0], ["Y", "4h", 0, 0.3329, 0.5], ["Sn", "2c", 0, 0, 0.5], ["S", "4i", 0.238, 0, 0.2824], ["S", "8j", 0.2301, 0.1603, 0.7211]], "relaxed_in": "r²SCAN", "starting_structure": "a calculated one from the Alexandria database"}, "values": {"band_gap_eV": 2.35, "gap_type": "indirect", "valence_top_at": "Γ", "conduction_bottom_at": "near k = (0.34, 1, −0.35)", "least_direct_gap_eV": 2.58, "least_direct_gap_at": "near k = (0.29, 1, −0.26)", "band_gap_with_spin_orbit_eV": 2.33, "least_direct_gap_with_spin_orbit_eV": 2.58}, "ground_state": {"method": "r²SCAN", "program": "dft", "energy_above_hull_meV_per_atom": 46, "band_gap_eV": 1.78, "band_gap_with_spin_orbit_eV": 1.77, "magnetic_order": "none"}, "run_times": {"this_property": ["HSE06 single point with band energies, 2 runs (11 atoms): 11 s (18 k-points, bands at 2 k-points) and 22 s (36 k-points, bands at 7 k-points) on 16 vCPUs (Intel Xeon).", "HSE06+SOC single point with band energies (11 atoms, 18 k-points, bands at 2 k-points): 66 s on 16 vCPUs (Intel Xeon).", "Together these used 26 vCPU-minutes."]}}